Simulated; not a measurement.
{"formula": "Rb4CdF6", "space_group": "R-3c", "property": "Bader charges", "method": {"name": "r²SCAN, with Bader's analysis of the density", "program": "our DFT code", "known_error": "In our tests on over 100 crystals, our DFT code's and VASP's mean charges of an element differed by 0.01 e in the median, and by about 0.3 e at most, in perchlorates, where our DFT code's match a calculation with all the electrons."}, "notes": ["A Bader charge is not an oxidation state: in a salt it's usually smaller, and in an alloy it also counts how the atoms share the space.", "Our own script averages the atoms' charges, and gives any maximum of the density on a bond between two like atoms of a non-metal or metalloid to those atoms.", "The remaining notes are on the crystal's structure and ground state.", "The gap of a halide in r²SCAN is typically 25 to 35% too narrow, by our tests."], "structure": {"cell": {"a": 10.659, "c": 13.401}, "sites": [["Rb", "6a", 0, 0, 0.25], ["Rb", "18e", 0.3647, 0, 0.25], ["Cd", "6b", 0, 0, 0], ["F", "36f", 0.0236, 0.1819, 0.4025]], "relaxed_in": "r²SCAN", "starting_structure": "a calculated one from the Alexandria database"}, "values": {"mean_charges_e": {"Rb": 0.89, "Cd": 1.43, "F": -0.84}, "mean_basin_volumes_Å3": {"Rb": 25.7, "Cd": 13.7, "F": 16.7}}, "ground_state": {"method": "r²SCAN", "program": "our DFT code", "energy_above_hull_meV_per_atom": 1, "magnetic_order": "none"}, "run_times": {"this_property": ["Our DFT code, r²SCAN single point with Bader charges (22 atoms, 108 k-points): 44 s on 4 vCPUs (Intel Xeon)."]}}